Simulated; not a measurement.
{"formula": "InSBr", "space_group": "P2_1/c", "property": "relaxed structure and formation energy", "method": {"name": "r²SCAN+rVV10", "program": "dft", "known_error": "On layered crystals in our tests, it missed measured formation enthalpies by 0.08 eV per atom and volumes by 1.9% on average. Its competing phases and elements may have used any of our builds. Put on one zero, their energies agreed within 0.13 meV per atom in nine of ten, but about one magnetic run in fifty ended in another state."}, "notes": ["A learned potential took the relaxation's first steps, and DFT finished it. No distortion of lower symmetry was looked for, except any that an order of spins or orbitals brings, so the crystal may be unstable against one.", "The hull is built from a list of measured and predicted phases of these elements, in the same method. Most of those were relaxed by a learned potential and then loosely by DFT, which in a few left the potential's cell as it was.", "The formation energy is relative to fcc In, orthorhombic S₈ and solid Br₂.", "The gap in r²SCAN+rVV10 is typically 20 to 30% too narrow, by our tests."], "structure": {"cell": {"a": 6.786, "b": 7.463, "c": 6.84, "beta": 112.97}, "sites": [["In", "4e", 0.0266, 0.1279, 0.2267], ["S", "4e", 0.2193, 0.1236, 0.971], ["Br", "4e", 0.2707, 0.6218, 0.026]], "relaxed_in": "r²SCAN+rVV10", "before_relaxation": {"source": "a calculated one from the Open Quantum Materials Database", "space_group": "P2_1/c", "cell": {"a": 7.55, "b": 7.502, "c": 7.049, "beta": 114.49}, "sites": [["In", "4e", 0.0284, 0.1325, 0.2194], ["S", "4e", 0.2002, 0.1213, 0.9707], ["Br", "4e", 0.2524, 0.6172, 0.0197]]}}, "values": {"formation_energy_eV_per_atom": -0.879, "energy_above_hull_meV_per_atom": 0, "cohesive_energy_eV_per_atom": 3.28, "band_gap_eV": 2.67, "gap_is_direct": true, "least_direct_gap_eV": 2.67, "density_g_per_cm3": 4.72, "volume_Å3_per_atom": 26.58, "magnetic_order": "none", "dimensions_of_bonding": 2, "is_polar": false, "nearest_neighbours_Å": {"In–S": 2.5, "In–Br": 2.79}, "neighbours": {"In": "3 S (1 at 2.50, 1 at 2.53 and 1 at 2.56 Å) and 3 Br (1 at 2.79, 1 at 2.80 and 1 at 3.10 Å)", "S": "3 In (1 at 2.50, 1 at 2.53 and 1 at 2.56 Å)", "Br": "3 In (1 at 2.79, 1 at 2.80 and 1 at 3.10 Å)"}, "shortest_distances_of_other_pairs_Å": {"In–In": 3.54}, "lowest_mixture_of_other_formulas": [{"formula": "In2S3", "space_group": "I4_1/amd", "share_of_atoms": 0.556, "formation_energy_eV_per_atom": -0.772, "structure_is_from": "the Materials Project"}, {"formula": "InBr3", "space_group": "C2/m", "share_of_atoms": 0.444, "formation_energy_eV_per_atom": -1.007, "structure_is_from": "the Materials Project"}], "energy_above_that_mixture_meV_per_atom": -3}, "notes_on_the_results": {"notes": ["Through its 3 S and 3 Br, In shares edges with 6 In.", "The strongest bonds, judged by their lengths, form layers, and the shortest contact between those is Br–Br at 3.74 Å.", "No moments survive from a start with parallel spins.", "The band gap is direct, at Γ."]}, "run_times": {"relaxation_and_ground_state": ["The learned potential PET-MAD, first guess at the structure, which DFT may not use (12 atoms): 16 s on 4 vCPUs (AMD EPYC).", "r²SCAN+rVV10 single point (12 atoms, 36 k-points, spin-polarised): 31 s on 4 vCPUs (Intel Xeon).", "r²SCAN+rVV10 relaxation, 2 runs (12 atoms): 15 s (120 k-points, 2 steps) and 17 s (36 k-points, 8 steps) on 16 vCPUs (Intel Xeon).", "r²SCAN+rVV10 single point with band energies (12 atoms, 36 k-points, bands at 84 k-points): 11 s on 16 vCPUs (Intel Xeon).", "r²SCAN+rVV10 single point with band energies (12 atoms, 36 k-points, bands at 15 k-points): 18 s on 4 vCPUs (Intel Xeon).", "Together these used 16 vCPU-minutes."]}}